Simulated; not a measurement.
{"formula": "W3Al8", "space_group": "C2/m", "property": "surface energy and work function", "of": {"face": "(4 0 1)", "termination": "W3Al8, with W3Al8 at 2.10 Å beneath it as cut"}, "method": {"name": "r²SCAN on a slab", "program": "dft", "known_error": "In our r²SCAN tests, work functions were 0.2 eV too low on average and up to 0.7 (37 faces of 16 crystals), and five elements' mean surface energies within 21% of measurement; compounds' are untested."}, "notes": ["The surface stress is rough: in our test on one face of a metal, it went from 0.8 to 1.9 N/m with the mesh and the thickness.", "The cut breaks 28.1 W–Al (2.70 to 2.96 Å), 26.8 Al–Al (2.72 to 2.92 Å) and 1.3 W–W (3.30 Å) bonds per nm², for the two new faces together.", "The slab is bare and stoichiometric. A learned potential (PET-OMat) chose its cut and starting positions, from which r²SCAN relaxed it. A reconstruction may have been missed, and no other thickness was tried.", "The values leave out spin–orbit coupling."], "structure": {"cell": {"a": 9.111, "b": 3.659, "c": 10.019, "beta": 101}, "sites": [["W", "2a", 0, 0, 0], ["W", "4i", 0.0947, 0, 0.6575], ["Al", "4i", 0.1859, 0, 0.2765], ["Al", "4i", 0.2722, 0, 0.91], ["Al", "4i", 0.367, 0, 0.5429], ["Al", "4i", 0.4609, 0, 0.1802]], "relaxed_in": "r²SCAN", "starting_structure": "a calculated one, made by putting other elements into a structure from the Materials Project or the Crystallography Open Database and relaxing it with the learned potential PET-OMat", "slab": {"atoms": 55, "thickness_A": 10.5, "surface_cell": {"a": 3.66, "b": 21.46, "gamma": 94.9}}}, "values": {"surface_energy_J_per_m2": 2.29, "work_function_eV": 4.32, "tensile_surface_stress_averaged_over_directions_N_per_m": 1.6, "outer_atoms_move_out_from_slab_middle_A": {"W": {"least": -0.27, "greatest": -0.06}, "Al": {"least": -0.14, "greatest": 0.31}}}, "ground_state": {"method": "r²SCAN", "program": "dft", "energy_above_hull_meV_per_atom": 0, "magnetic_order": "none"}, "run_times": {"this_property": ["The learned potential PET-OMat, first guess at the structure, which DFT may not use (11 atoms): 10 s on 4 vCPUs (AMD EPYC).", "The learned potential PET-OMat, screening and relaxations of candidate slabs, 3 runs (at most 112 atoms): from 32 s (1 face) to 2.7 min (19 faces) on 16 vCPUs, summing to 3.9 min.", "r²SCAN relaxation in a fixed cell, 3 runs (55 atoms, cell with vacuum): from 44 s (24 k-points, 6 steps) to 57 s (20 k-points, 7 steps) on 16 vCPUs, summing to 2.5 min.", "r²SCAN single point, 4 runs: from 28 s (11 atoms, 1,395 k-points) to 55 s (55 atoms, 48 k-points, cell with vacuum) on 16 vCPUs, summing to 3.0 min.", "r²SCAN single point, 2 runs (11 atoms): 56 s (1,392 k-points) and 95 s (1,440 k-points) on 4 vCPUs (AMD EPYC).", "Together these used 2.7 vCPU-hours.", "These runs were for 3 cuts of its faces together."]}}